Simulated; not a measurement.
{"formula": "Nd2Ti2O5S2", "space_group": "I4/mmm", "property": "point defect", "of": {"defect": "Mg on Nd's site"}, "method": {"name": "DD-RSH-CAM supercell at one k-point, with the atoms held where r²SCAN left them after a search in PBEsol, and corrected for its size", "program": "VASP 6.6.1, with our DFT code for the band gap and the permittivities, and pydefect 0.10.1 for the correction", "known_error": "Four deep acceptors' levels were 0.4 to 1.2 eV deeper than measured."}, "notes": ["Charges from +1 to −1 were calculated, in a supercell of 99 atoms whose images lie 11.5 Å apart. There, at one mean-value k-point, away from Γ, VASP relaxed eleven defect structures with PBEsol, and then, with r²SCAN, the best at each charge that the defect held. A relaxation stops, often at its first step in the second functional, once it is predicted to gain under 4 meV more in the first or 8 meV in the second, and that gain is counted. One that runs out of steps may have up to 50 meV left. The size correction (after Kumagai and Oba) uses a static permittivity of 24 to 117 by axis.", "Only the nearest neighbours are listed, so longer bonds may be left out.", "The remaining notes are on the crystal's structure and ground state.", "Nd is calculated as trivalent, with its 4f electrons held in the core, so their moment and levels are left out. Its PAW file is pslibrary's, regenerated with an added f projector that was set by agreement with VASP.", "The gap in r²SCAN is typically 20 to 30% too narrow, by our tests."], "structure": {"cell": {"a": 3.847, "c": 23.306}, "sites": [["Nd", "4e", 0, 0, 0.3349], ["Ti", "4e", 0, 0, 0.0769], ["O", "2a", 0, 0, 0], ["O", "8g", 0, 0.5, 0.0958], ["S", "4e", 0, 0, 0.2032]], "relaxed_in": "r²SCAN", "starting_structure": "a measured one from the Crystallography Open Database"}, "values": {"host_band_gap_eV": 2.75, "stable_charges": [0, -1], "further_charges_may_be_stable": true, "transition_levels": [{"charges": "0/-1", "above_valence_band_eV": 0.3, "below_conduction_band_eV": 2.46}]}, "ground_state": {"method": "r²SCAN", "program": "our DFT code", "energy_above_hull_meV_per_atom": 0, "magnetic_order_without_4f_moments": "none"}, "notes_on_the_results": {"notes": ["VASP then ran DD-RSH-CAM on two of the defect's structures and on the perfect cell, with the atoms held. Those are the states that were stable in r²SCAN or might become so, and the hybrid hasn't tested any other charge. The valence-band top is the perfect cell's highest level, moved by r²SCAN's step from its k-point to the true top, and the gap of 2.8 eV is DD-RSH-CAM's by our DFT code. The 4f electrons of Nd are held in the core, so any band edge, level or trapping that they would bring is left out. DD-RSH-CAM's share of exact exchange falls from 100% at short range to 16% at long range, which is the inverse of the crystal's electronic permittivity, and is half way between at 0.4 Å. Where a band edge is made of d levels whose shell isn't full, DD-RSH-CAM's gap can be far too wide: by 1 to 3 eV in the monoxides from MnO to NiO (Liu et al., 2020, J. Phys.: Condens. Matter 32, 015502). In our tests it is 0.7 eV too wide in TiO₂, whose shell is empty, and in LiCoO₂, whose cobalt has no moment, it is 6.5 eV where HSE06 gives 4.2.", "As the Fermi level rises through the gap, the defect's charge goes from 0 to −1. (0/−1) lies 0.30 eV above the valence-band top and 2.46 eV below the conduction-band bottom. No positive state was found to be stable in the gap (but no starting structure put a second hole into the first one's distortion).", "Counting from the valence-band top, the study from r²SCAN's energies, in HSE06's gap of 2.0 eV, has (0/−1) at 0.28 eV. That puts (0/−1) 1.74 eV below HSE06's conduction-band bottom. That study's energy at a charge of 0 isn't plain r²SCAN's, whose self-interaction tends to spread a carrier. The trapped hole's energy is taken from its orbital, as calculated in the same structure without that carrier.", "At a charge of −1, it has 5 S at 2.47 to 2.58 Å, where Nd had 4 O at 2.51 Å and 5 S at 2.86 to 3.07 Å (of which 4 O are now 3.16 Å away), and lies 0.7 Å off the site. At a charge of 0, with one unpaired electron and 49% of the atoms' spin on one S, it has 4 O at 2.15 Å and 4 S at 3.01 Å, where Nd had 4 O at 2.51 Å and 5 S at 2.86 to 3.07 Å (of which 1 S is now 3.66 Å away), and lies 0.6 Å off the site."]}, "run_times": {"this_property": ["Our DFT code, r²SCAN DFPT permittivity and Born charges with their ground state (11 atoms, 128 k-points, 512-point k-mesh for the field's response in a reduced basis, 1,536-point k-mesh for the sum of the electric susceptibility): 3.6 min on 16 vCPUs (AMD EPYC).", "Our DFT code, RPA@r²SCAN dielectric matrix at one q-point with its ground state (11 atoms, 9 k-points, 719 empty bands, 150 eV screening cutoff): 14 s on 16 vCPUs (Intel Xeon).", "Our DFT code, DD-RSH-CAM single point (11 atoms, 147 k-points): 72 s on 16 vCPUs (Intel Xeon).", "Our DFT code, DD-RSH-CAM's screened stand-in single point with band energies (11 atoms, 147 k-points, bands at 2 k-points): 1.7 min on 16 vCPUs (Intel Xeon).", "Our DFT code, r²SCAN single point (11 atoms, 49 k-points): 8 s on 4 vCPUs (Intel Xeon).", "Our DFT code, HSE06 single point with band energies (11 atoms, 147 k-points, bands at 2 k-points): 2.1 min on 16 vCPUs (Intel Xeon).", "Our DFT code, r²SCAN single point with band energies (11 atoms, 144 k-points, bands at 4 k-points): 9 s on 4 vCPUs (Intel Xeon).", "Our DFT code, r²SCAN DFPT Γ-point phonons, permittivity and Born charges with their ground state (11 atoms, 128 k-points, 512-point k-mesh for the field's response in a reduced basis, 1,536-point k-mesh for the sum of the electric susceptibility): 11 min on 16 vCPUs (AMD EPYC).", "pydefect, finite-size charge corrections, 20 runs: 2 to 4 s each on 4 vCPUs, summing to 54 s.", "Its runs, timed or not, include those on the perfect crystal, and the semilocal search for the defect's structures."]}}